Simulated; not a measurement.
{"formula": "Fr2Cd2S3", "space_group": "C2/m", "property": "refractive index and optical absorption", "method": {"name": "r²SCAN+rVV10 by independent particles, moved to HSE06's gap, without excitons, local fields, phonons or spin–orbit coupling", "program": "dft", "known_error": "In our tests on 54 crystals with direct gaps over 1.2 eV, it missed the refractive index measured below the gap by 3% on average, while Abbe numbers were about a quarter too high, and absorption near the edge was often only half the measured."}, "notes": ["The onsets share the error of HSE06's gap. In our tests on 150 semiconductors to which it gave 1 to 4 eV, HSE06 missed the measured gap by 0.3 eV on average, and was up to about 1 eV too narrow in ionic ones.", "The remaining notes are on the crystal's structure and ground state.", "Nearly all the compounds of Fr from which the hull is built are copies of like elements' compounds, so a missing competing phase is likelier than usual.", "The gap in r²SCAN+rVV10 is typically 20 to 30% too narrow, by our tests."], "structure": {"cell": {"a": 14.15, "b": 4.277, "c": 8.884, "beta": 124.4}, "sites": [["Fr", "4i", 0.4307, 0, 0.6497], ["Cd", "4i", 0.1965, 0, 0.0753], ["S", "2a", 0, 0, 0], ["S", "4i", 0.1861, 0, 0.7662]], "relaxed_in": "r²SCAN+rVV10", "starting_structure": "a guess, made by putting other elements into another crystal's structure, with its cell estimated from like compounds, by learned potentials and a fit to DFT's volumes"}, "values": {"refractive_index_at_long_wavelengths": 2.16, "electronic_permittivity": 4.66, "refractive_index_at_589_nm": 2.3, "refractive_index_at_589_nm_by_polarisation": {"nearly perpendicular to the ab plane": 2.23, "along b": 2.33, "at 8° from a": 2.33}, "birefringence_at_long_wavelengths": 0.071, "birefringence_at_589_nm": 0.097, "abbe_number": null, "onset_of_direct_absorption_at_1_per_μm_eV": 2.41, "onset_above_band_gap_eV": 0.17, "onset_of_direct_absorption_at_10_per_μm_eV": 3.53, "direct_absorption_at_589_nm_per_μm": 0, "efficiency_of_an_ideal_solar_cell_0.5_μm_thick_by_direct_absorption_percent": 13.7}, "ground_state": {"method": "r²SCAN+rVV10", "program": "dft", "energy_above_hull_meV_per_atom": 30, "magnetic_order": "none"}, "notes_on_the_results": {"notes": ["Every transition is moved up by 0.57 eV, which makes the least direct gap 2.24 eV, as in HSE06. That is also its band gap.", "The transition across r²SCAN+rVV10's least direct gap, at Γ, is allowed: its Kane energy 2|p|²/m is 1.24 eV, as a mean over polarisations.", "Some polarisation reaches 1 per μm at 2.26 eV, and at 2.70 eV all of them do, a spread of 0.44 eV. The first polarisation lies along b and the last nearly perpendicular to the bc plane, 90° apart.", "Up to 9 eV, the mean ε₂, smoothed by 0.1 eV, has peaks of 6.1 at 6.1 eV and 5.0 at 8.0 eV.", "The mean index rises by 0.1400 from 656 to 486 nm, for an Abbe number of 9.3, which doesn't count, since the crystal absorbs at or near those wavelengths.", "Sunlight (AM1.5G) offers 10.0 mA/cm² above the band gap of 2.24 eV, of which a film 500 nm thick on a mirror, with no reflection at its front, absorbs 7.7. With only the radiative loss of a perfect absorber with that gap, a film's efficiency would be 13.7%."]}, "run_times": {"this_property": ["HSE06 single point with band energies (7 atoms, 54 k-points, bands at 3 k-points): 24 s on 16 vCPUs (Intel Xeon).", "r²SCAN+rVV10 single point with independent-particle optics, 2 runs (7 atoms, 80 k-points): 77 s (1 k-point for the optics, 15 empty bands) and 7.7 min (39 empty bands, k·p interpolation between the k-points) on 4 vCPUs (Intel Xeon).", "Together these used 42 vCPU-minutes."]}}